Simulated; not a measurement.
{"formula": "Ba3GeO5", "space_group": "P-43m", "property": "band gap", "method": {"name": "HSE06, without phonons or spin–orbit coupling, but for the values that name the coupling", "program": "dft", "known_error": "In our tests on 31 oxides and halides of Zn, Cd, Ga, In, Ge, Sn or Sb, HSE06's gap was nearly always narrower than the measured one, by 0.55 eV on average."}, "values": {"band_gap_eV": 3.86, "gap_type": "direct", "valence_top_at": "Γ", "conduction_bottom_at": "Γ", "least_direct_gap_eV": 3.86, "band_gap_with_spin_orbit_eV": 3.85}, "structure": {"cell": {"a": 5.57}, "sites": [["Ba", "3c", 0, 0.5, 0.5], ["Ge", "1a", 0, 0, 0], ["O", "1b", 0.5, 0.5, 0.5], ["O", "4e", 0.1828, 0.1828, 0.1828]], "relaxed_in": "r²SCAN", "starting_structure": "a calculated one from the Open Quantum Materials Database"}, "ground_state": {"method": "r²SCAN", "program": "dft", "energy_above_hull_meV_per_atom": 73, "band_gap_eV": 2.91, "magnetic_order": "none"}, "notes_on_the_results": {"notes": ["The gap with spin–orbit coupling is HSE06's, less the 0.01 eV that the coupling takes from the gap in r²SCAN on this structure.", "The remaining notes are on the crystal's structure and ground state.", "The crystal lies 73 meV per atom above another structure of this formula, one from the Materials Project in space group P4/ncc."]}, "run_times": {"this_property": ["HSE06 single point with band energies (9 atoms, 54 k-points, bands at 2 k-points): 11 s on 16 vCPUs (AMD EPYC).", "r²SCAN+SOC single point with band energies (9 atoms, 54 k-points, with a search for the band edges over many further k-points): 15 s on 16 vCPUs (AMD EPYC).", "Together these used 6.9 vCPU-minutes.", "Of these, the runs added for a study of the band edges with spin–orbit coupling (methods run: r²SCAN+SOC) used 4.0 vCPU-minutes.", "A calculation may also rest on runs that weren't added for it."]}}